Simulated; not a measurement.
{"formula": "Pd3Hg", "space_group": "I4/mmm", "property": "Bader charges", "method": {"name": "r²SCAN, with Bader's analysis of the density", "program": "our DFT code", "known_error": "In our tests on over 100 crystals, our DFT code's and VASP's mean charges of an element differed by 0.01 e in the median, and by about 0.3 e at most, in perchlorates, where our DFT code's match a calculation with all the electrons."}, "notes": ["A Bader charge is not an oxidation state: in a salt it's usually smaller, and in an alloy it also counts how the atoms share the space.", "Our own script averages the atoms' charges, and gives any maximum of the density on a bond between two like atoms of a non-metal or metalloid to those atoms.", "Electrons between the atoms, as in an electride, count as an atom's unless the density has a maximum there.", "The values leave out spin–orbit coupling."], "caution": "The crystal's structure or ground state is in some doubt; see the notes after the results.", "values": {"mean_charges_e": {"Pd": -0.05, "Hg": 0.14}, "mean_basin_volumes_Å3": {"Pd": 15.7, "Hg": 17.2}}, "structure": {"cell": {"a": 4.017, "c": 7.989}, "sites": [["Pd", "2a", 0, 0, 0], ["Pd", "4d", 0, 0.5, 0.25], ["Hg", "2b", 0, 0, 0.5]], "relaxed_in": "r²SCAN", "starting_structure": "a calculated one from the Materials Project"}, "ground_state": {"method": "r²SCAN", "program": "our DFT code", "energy_above_hull_meV_per_atom": 0, "magnetic_order": "none"}, "notes_on_the_results": {"notes": ["The remaining notes are on the crystal's structure and ground state.", "Learned potentials relaxed some other structures of this formula and put them higher, and DFT didn't calculate them, so one may still be lower."]}, "run_times": {"this_property": ["Our DFT code, r²SCAN single point with Bader charges (4 atoms, 3,456 k-points): 12 s on 4 vCPUs (AMD EPYC)."]}}